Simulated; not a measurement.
{"reaction": "[TeO(C₂H₃O₂)(OH)₄]⁻ + C₂H₄O₂ ⇌ [TeO(C₂H₃O₂)₂(OH)₃]⁻ + H₂O", "what": "Exchange of hydroxide, oxide or water for C₂H₄O₂, to give Te(VI) with 2 × acetate, at a net charge of −1", "ligand": {"name": "acetate", "as_a_neutral_molecule": "C₂H₄O₂", "SMILES_without_its_movable_protons,_and_with_its_donors_numbered": "[O-:1]C(C)=[O:2]"}, "about": "An equilibrium in water at 25 °C and infinite dilution, of the sort that decides what wet etches, cleans and polishes dissolve and keep in solution. A complex here has one central atom, and is given in its lowest form found, with whatever number of bound waters that has. Ions and ligands are crossed to fill series, so many of these species would really precipitate, polymerise or react further, or form too slowly to be seen, and none of that is considered.", "series": ["Exchange of hydroxide, oxide or water for C₂H₄O₂, to give M(VI) with 2 × acetate, at a net charge of −1", "Exchange of hydroxide, oxide or water for L, with a charge of 0, to give Te(VI) with 2 × L, at a net charge of −1", "Exchange of hydroxide, oxide or water for C₂H₄O₂, to give Te(VI) with n × acetate, at a net charge of −1", "Exchange of hydroxide, oxide or water for C₂H₄O₂, to give Te(VI) with 2 × acetate, at a net charge of q"], "method": {"solvent": "There are two models of the water, both inside a continuum. The fuller one gives each solute 12 explicit outer waters, beyond any that are bound to its centre. The other has no outer waters. The continuum has no hydrogen bonds, and hydrates small or highly charged ions too weakly, so without outer waters a reaction that neutralises charge is often too favourable by many powers of ten.", "structures": "The learned potential OrbMol-v2, with a cheap continuum and corrections from DFT, searched the number of bound waters, the donors, the protons' places, the shape and the conformation. The lowest forms were then relaxed in B3LYP-D4 by PySCF, in C-PCM water with SMD's radii, with def2-SVP on H to F, def2-TZVP on heavier atoms (less the main groups' f functions), and diffuse functions on N, chalcogens and halogens. They were ranked by their free energy in ωB97M-V, the main method, less 8 kJ/mol for each bound water, which is our estimate of its gain from outer waters. The lowest was given outer waters, as were any close second and any likely form with one or two more bound waters, which may last only among outer ones. The lowest of those was then taken, by that method and the potential's vibrations, or by DFT's own where those were in doubt. It's used in every method. The model with no outer waters uses the form from which that cluster was begun, which needn't be its own lowest. Except under its clusters, a species is described below as it is with no outer waters.", "outer_waters": "The learned potential searched about 250 arrangements of the outer waters on that form, and B3LYP-D4 relaxed the whole of the likeliest cluster in which the solute keeps its protons and ligands. Its vibrations are from one-sided differences of DFT's forces, less the potential's estimate of their anharmonic error. A solute X has the chemical potential of X(H₂O)₁₂, less that of (H₂O)₁₂ at a twelfth of the liquid's concentration. One minimum so stands for the liquid's many arrangements. Bound waters may come off as it relaxes, which leaves more than 12 outer ones, and those further ones are subtracted at water's own chemical potential. The solute's conformation isn't searched again among the waters, so it may keep an inner hydrogen bond that they would really open. A free ligand, or an ion with only water's ligands, usually has the mean of two or three independent searches. Any CCSD(T) value with outer waters is ωB97M-V's, plus what CCSD(T) changes in the reaction without them, in which each proton is for this counted as H₃O⁺ less H₂O. There is none if a species has another form among the waters.", "free_energies": "All methods share the terms for nuclear motion: a rigid rotor with B3LYP-D4's unscaled harmonic vibrations, from differences of its forces, with Grimme's free-rotor entropy for modes under about 100 cm⁻¹. Small imaginary wavenumbers, which waters' nearly free turns often give, count as real. The terms include the spin's multiplicity and the symmetry number, which for a complex and its clusters is that of its donors on the nearest ideal polyhedron, halved if it's chiral and its ligand isn't. A linear complex has the whole molecule's, if that is larger. Other forms, conformers and orbital degeneracy aren't counted. Solutes are at 1 mol/L, and water is the pure liquid.", "energies": "Final energies are single points by PySCF, in the def2-TZVPD basis with density fitting, in SMD's continuum of water at 25 °C, with SMD18's radii for Br and I and at least 2 Å for each metal. Elements past Kr have def2's scalar-relativistic core potentials, and there is no other relativity, no spin–orbit coupling and no counterpoise correction. The second continuum is C-PCM, with 1.2 times the van der Waals radii (1.32 Å for H, and at least 2.4 Å for metals) and no surface tensions. The values in a vacuum are on the same structures. There most ions with two or more negative charges don't bind their last electrons, which only the basis holds in. CCSD(T) is a composite estimate of its basis limit in a vacuum, with ωB97M-V's solvation energy added: Hartree–Fock in quadruple zeta, MP2's correlation extrapolated from triple and quadruple zeta (both by PySCF), and Psi4's DLPNO-CCSD(T) less its local MP2 in triple zeta, with its normal cut-offs, but for a tight one on pairs and looser ones on triples. The bases are jun-cc-pV(n+d)Z for H, B to F and Al to Cl, cc-pwCVnZ for the d block, and aug-cc-pwCVnZ less its highest diffuse shell for the heavier p block, with core potentials from Cu on. The d block's outer cores and the heavier p block's d shells are correlated, and other cores are frozen. On 14 small reactions of ours, the local approximation was 0.014 eV (0.6% of their mean size) from canonical CCSD(T) on average, and at most 0.04 eV (3%), and bound every complex a little too weakly.", "water": "With outer waters, a water molecule's chemical potential is the step from (H₂O)₁₂ to (H₂O)₁₃, by the means of about 16 searches of each. Without them, it's that of one molecule in the continuum, at 55.34 mol/L.", "properties": "Charges, spins and Wiberg's bond orders are of ωB97M-V's orbitals in SMD, in intrinsic atomic orbitals that are built on the free atoms' Hartree–Fock orbitals. The frontier levels are that calculation's too, where the lowest empty one is often a diffuse state, and the dipole is about the centre of mass.", "tests": "Of 464 species that were searched again with twice the starts, 13 came out over 14 kJ/mol lower with outer waters, which is 2.5 powers of ten in a constant, and 13 as much higher. The largest fall was 25 kJ/mol. Of 925 searches of outer waters on ions that had several, 1 ended over 25 kJ/mol above their middle one, or the lower of two. Such a stray is left out, but wouldn't be noticed in a complex with a ligand, which nearly always has only one. In 189 reactions with no outer waters, ωB97M-V/def2-QZVPPD was 2.9 kJ/mol from the main method on average (4.2% of their free energies' mean size). In 189 reactions with no outer waters, ωB97M-V by Psi4 was 0.9 kJ/mol from the main method on average (1.3% of their free energies' mean size).", "runs": "The runs below include those on rival forms, whose warnings needn't apply to the forms that are used."}, "results": [{"model": "with 12 outer waters", "equation": "[TeO(C₂H₃O₂)(OH)₄]⁻ + C₂H₄O₂ ⇌ [TeO(C₂H₃O₂)₂(OH)₃]⁻ + H₂O", "known_error": "We found too few measured constants of this sort to check it. As a rough guide, this is the check of our binding constants. Against 553 binding constants that were measured, or follow from measured constants, ωB97M-V's values with 12 outer waters were 2.5 powers of ten off on average (50% of their mean size), with a mean error of +1.8.", "scatter": "Independent searches of one solute's outer waters scatter by about 6 kJ/mol, which here is a standard deviation of about 1.5 in the value.", "log₁₀ K of exchange": {"ωB97M-V": -4.4, "PBE0-D3(BJ)": -4.0, "r²SCAN-D4": -5.1, "CCSD(T)": -4.3}, "agreement": "The 4 methods agree in sign, and span 1.1, or 25% of ωB97M-V's value. They share the structures and the model of the water, whose errors aren't in that spread."}, {"model": "with no outer waters", "equation": "[TeO(C₂H₃O₂)(OH)₄]⁻ + C₂H₄O₂ ⇌ [TeO(C₂H₃O₂)₂(OH)₃]⁻ + H₂O", "known_error": "We found too few measured constants of this sort to check it. As a rough guide, this is the check of our binding constants. Against 553 binding constants that were measured, or follow from measured constants, ωB97M-V's values with no outer waters were 9.3 powers of ten off on average (185% of their mean size), with a mean error of +9.3.", "log₁₀ K of exchange": {"ωB97M-V": -3.4, "PBE0-D3(BJ)": -3.0, "r²SCAN-D4": -2.6, "LC-ωPBE-D3(BJ)": -3.6, "CCSD(T)": -3.3}, "agreement": "The 5 methods agree in sign, and span 1.0, or 29% of ωB97M-V's value. They share the structures and the model of the water, whose errors aren't in that spread.", "in_another_continuum": {"ωB97M-V in C-PCM": -2.9}}], "free_energy's_parts_kJ_per_mol": {"ωB97M-V energy in a vacuum": -1.3, "ωB97M-V SMD solvation": 2.5, "B3LYP-D4 nuclear motion, with spin and symmetry": 18.4, "total with no outer waters": 19.6, "ωB97M-V change to the model with outer waters": 5.5, "total with 12 outer waters": 25.1}, "species": [{"species": "[TeO(C₂H₃O₂)(OH)₄]⁻", "spin": "singlet", "coordination_number": 6, "shape": "octahedral", "opposite_each_other": ["O and OH", "OH and OH", "OH and carboxyl O of C₂H₃O₂"], "bonds_to_the_centre": [{"donor": "carboxyl O of C₂H₃O₂", "B3LYP-D4_lengths_Å": [2.148], "ωB97M-V_bond_orders": [0.37]}, {"donor": "O", "B3LYP-D4_lengths_Å": [1.855], "ωB97M-V_bond_orders": [0.93]}, {"donor": "OH", "B3LYP-D4_lengths_Å": [1.96, 1.979, 2.001, 2.001], "ωB97M-V_bond_orders": [0.63, 0.59, 0.56, 0.56]}], "ωB97M-V_charges_e": {"Te": 2.77, "C₂H₃O₂": -0.57, "OH, on average": -0.52, "O": -1.14}, "most_positive_proton": {"on": "O", "ωB97M-V_charge_e": 0.409, "B3LYP-D4_bond_length_Å": 0.974}, "ωB97M-V_levels_eV": {"highest filled": -10.438, "lowest empty": -0.134}, "ωB97M-V_dipole_D": 4.95, "ωB97M-V_SMD_solvation_energy_kJ_per_mol": -292.8, "CCSD_T1_diagnostic": 0.0163, "B3LYP-D4_zero_point_energy_kJ_per_mol": 282.1, "symmetry_number": 1, "searched": {"relaxations by the learned potential": 352, "constitutions ranked by DFT": 25, "forms that DFT began to relax": 14}, "its_clusters_with_outer_waters": [{"hydrogen_bonds_given_to_the_outer_waters": 3, "hydrogen_bonds_taken_from_them": 7, "ωB97M-V_charge_on_them_e": -0.24, "B3LYP-D4_bonds_to_the_centre_Å": {"carboxyl O of C₂H₃O₂": [2.161], "O": [1.865], "OH": [1.954, 1.961, 1.983, 1.985]}, "ωB97M-V_chemical_potential_less_that_with_no_outer_waters_kJ_per_mol": -11.1}]}, {"species": "C₂H₄O₂", "spin": "singlet", "the_ligands'_movable_protons_are_on": {"carboxyl O": 1}, "most_positive_proton": {"on": "O", "ωB97M-V_charge_e": 0.427, "B3LYP-D4_bond_length_Å": 0.976}, "ωB97M-V_most_negative_donor's_charge_e": -0.61, "ωB97M-V_levels_eV": {"highest filled": -10.77, "lowest empty": 0.988}, "ωB97M-V_dipole_D": 2.73, "ωB97M-V_SMD_solvation_energy_kJ_per_mol": -27.4, "CCSD_T1_diagnostic": 0.0145, "B3LYP-D4_zero_point_energy_kJ_per_mol": 159.4, "symmetry_number": 1, "searched": {"relaxations by the learned potential": 132, "constitutions ranked by DFT": 1, "forms that DFT began to relax": 3}, "its_clusters_with_outer_waters": [{"hydrogen_bonds_given_to_the_outer_waters": 1, "hydrogen_bonds_taken_from_them": 2, "ωB97M-V_charge_on_them_e": 0.03, "ωB97M-V_chemical_potential_less_that_with_no_outer_waters_kJ_per_mol": 9.3}, {"hydrogen_bonds_given_to_the_outer_waters": 1, "hydrogen_bonds_taken_from_them": 3, "ωB97M-V_charge_on_them_e": -0.03, "ωB97M-V_chemical_potential_less_that_with_no_outer_waters_kJ_per_mol": 13.1}, {"hydrogen_bonds_given_to_the_outer_waters": 1, "hydrogen_bonds_taken_from_them": 2, "ωB97M-V_charge_on_them_e": 0.03, "ωB97M-V_chemical_potential_less_that_with_no_outer_waters_kJ_per_mol": 9.5}]}, {"species": "[TeO(C₂H₃O₂)₂(OH)₃]⁻", "spin": "singlet", "coordination_number": 6, "shape": "octahedral", "opposite_each_other": ["O and carboxyl O of C₂H₃O₂", "OH and OH", "OH and carboxyl O of C₂H₃O₂"], "bonds_to_the_centre": [{"donor": "carboxyl O of C₂H₃O₂", "B3LYP-D4_lengths_Å": [2.117, 2.15], "ωB97M-V_bond_orders": [0.4, 0.38]}, {"donor": "O", "B3LYP-D4_lengths_Å": [1.837], "ωB97M-V_bond_orders": [0.98]}, {"donor": "OH", "B3LYP-D4_lengths_Å": [1.956, 1.972, 1.982], "ωB97M-V_bond_orders": [0.64, 0.62, 0.6]}], "ωB97M-V_charges_e": {"Te": 2.75, "C₂H₃O₂, on average": -0.55, "OH, on average": -0.51, "O": -1.13}, "most_positive_proton": {"on": "O", "ωB97M-V_charge_e": 0.411, "B3LYP-D4_bond_length_Å": 0.974}, "ωB97M-V_levels_eV": {"highest filled": -10.531, "lowest empty": -0.546}, "ωB97M-V_dipole_D": 12.67, "ωB97M-V_SMD_solvation_energy_kJ_per_mol": -287.0, "CCSD_T1_diagnostic": 0.0168, "B3LYP-D4_zero_point_energy_kJ_per_mol": 380.7, "symmetry_number": 1, "searched": {"relaxations by the learned potential": 220, "constitutions ranked by DFT": 14, "forms that DFT began to relax": 9}, "B3LYP-D4_harmonic_wavenumbers_cm⁻¹": "31 45 48 55 73 75 125 171 177 191 212 218 227 236 253 262 270 280 284 299 516 519 538 570 587 605 606 674 678 686 700 764 943 947 983 1011 1015 1044 1045 1225 1233 1290 1308 1367 1370 1405 1406 1418 1419 1638 1648 3049 3050 3134 3135 3173 3174 3244 3265 3734", "B3LYP-D4_atoms_Å": "Te 0.000 0.000 0.000; O 0.916 -0.981 -1.637; C 0.531 -2.073 -2.259; C 1.486 -2.505 -3.338; O -0.503 -2.692 -1.992; H 1.093 -3.380 -3.869; H 1.650 -1.674 -4.040; H 2.458 -2.747 -2.880; O 0.705 -1.818 0.906; C 0.291 -2.350 2.032; C 0.848 -3.727 2.276; O -0.482 -1.793 2.818; H 1.940 -3.718 2.148; H 0.431 -4.412 1.522; H 0.583 -4.075 3.282; O 1.855 0.576 0.393; O -0.380 1.512 -0.971; O -1.667 -1.007 -0.304; O -0.686 0.626 1.722; H 2.309 -0.117 0.907; H -0.733 -0.172 2.316; H -1.433 -1.762 -0.911", "its_clusters_with_outer_waters": [{"hydrogen_bonds_given_to_the_outer_waters": 1, "hydrogen_bonds_taken_from_them": 7, "ωB97M-V_charge_on_them_e": -0.32, "B3LYP-D4_bonds_to_the_centre_Å": {"carboxyl O of C₂H₃O₂": [2.092, 2.127], "O": [1.852], "OH": [1.956, 1.965, 1.965]}, "ωB97M-V_chemical_potential_less_that_with_no_outer_waters_kJ_per_mol": -4.1}], "the_first_cluster's_B3LYP-D4_atoms_Å": "Te 0.000 0.000 0.000; O 1.131 -0.984 -1.460; C 0.802 -2.016 -2.199; C 1.924 -2.504 -3.069; O -0.319 -2.537 -2.187; H 1.602 -3.367 -3.662; H 2.250 -1.685 -3.728; H 2.781 -2.772 -2.433; O 0.331 -1.887 0.923; C -0.288 -2.377 1.964; C 0.170 -3.756 2.344; O -1.153 -1.762 2.605; H 1.194 -3.680 2.745; H 0.208 -4.402 1.455; H -0.492 -4.182 3.107; O 1.764 0.286 0.817; O -0.085 1.566 -0.986; O -1.653 -0.813 -0.684; O -0.988 0.658 1.555; H 2.023 1.262 0.819; H -1.204 -0.138 2.114; H -1.376 -1.565 -1.275; O 2.123 -0.010 3.608; H 1.896 -0.054 2.656; H 1.329 -0.330 4.094; O 4.135 -0.253 -0.726; H 3.269 -0.229 -0.272; H 4.597 0.547 -0.384; O 3.652 0.797 -3.297; H 3.776 0.400 -2.406; H 2.702 1.049 -3.334; O 2.017 2.730 3.719; H 1.084 2.918 3.443; H 2.066 1.741 3.769; O 5.207 2.147 0.223; H 5.487 2.709 -0.515; H 4.321 2.493 0.489; O 0.403 3.939 0.110; H 0.235 4.640 -0.536; H 0.167 3.077 -0.334; O -0.486 3.180 2.663; H -0.239 3.633 1.829; H -0.697 2.271 2.360; O 2.677 2.766 1.049; H 2.558 2.847 2.028; H 1.987 3.352 0.659; O -1.028 -4.740 -3.756; H -1.246 -4.387 -4.631; H -0.759 -3.952 -3.233; O 0.947 1.518 -3.479; H 0.850 2.429 -3.795; H 0.563 1.523 -2.563; O -0.129 -0.812 5.054; H -0.617 -1.263 4.336; H 0.051 -1.506 5.707; O 2.687 3.933 6.096; H 3.527 4.384 5.931; H 2.459 3.503 5.234"}], "run_times": ["a search by a learned potential (OrbMol-v2, with a cheap continuum), with single points and forces by B3LYP-D4 in C-PCM water in PySCF, 2 runs (20 atoms): 378 to 422 s each on 8 vCPUs (AMD EPYC).", "relaxation of the likeliest forms by B3LYP-D4 in C-PCM water, in PySCF, 3 runs (17 to 22 atoms): 318 to 1,045 s each on 8 vCPUs (AMD EPYC).", "a search by a learned potential (OrbMol-v2, with a cheap continuum), with single points by B3LYP-D4 in C-PCM water in PySCF, 2 runs (3 to 8 atoms): 18 to 58 s each on 8 vCPUs (AMD EPYC).", "relaxation of the likeliest forms by B3LYP-D4 in C-PCM water, in PySCF, 2 runs (3 to 8 atoms): 17 to 38 s each on 4 vCPUs (AMD EPYC).", "vibrations by B3LYP-D4 in C-PCM water, in PySCF, 2 runs (3 to 8 atoms): 5 to 56 s each on 4 vCPUs (AMD EPYC).", "def2-TZVPD single points in PySCF, in four functionals in SMD water, and in ωB97M-V also in C-PCM and a vacuum, 12 runs (3 to 22 atoms): 11 to 1,307 s each on 4 vCPUs (AMD EPYC).", "vibrations by B3LYP-D4 in C-PCM water, in PySCF, 2 runs (17 to 22 atoms): 268 to 723 s each on 16 vCPUs (AMD EPYC).", "a search of outer waters by a learned potential (OrbMol-v2, with a cheap continuum), 5 runs (44 to 58 atoms): 576 to 1,193 s each on 32 vCPUs (AMD EPYC, Intel Xeon).", "relaxation with outer waters by B3LYP-D4 in C-PCM water, in PySCF, 5 runs (44 to 58 atoms): 288 to 1,291 s each on 16 vCPUs (AMD EPYC).", "vibrations with outer waters by B3LYP-D4 in C-PCM water, in PySCF, 8 runs (44 to 58 atoms): 1,165 to 2,495 s each on 32 vCPUs (AMD EPYC, Intel Xeon).", "def2-TZVPD single points in PySCF, in three functionals in SMD water, 2 runs (53 to 58 atoms): 935 to 1,310 s each on 32 vCPUs (AMD EPYC).", "def2-TZVPD single points in PySCF, in three functionals in SMD water, 3 runs (44 atoms): 1,020 to 1,484 s each on 8 vCPUs (AMD EPYC, Intel Xeon).", "a search by a learned potential (OrbMol-v2, with a cheap continuum), with single points and forces by B3LYP-D4 in C-PCM water in PySCF (25 atoms): 453 s on 16 vCPUs (AMD EPYC)."]}